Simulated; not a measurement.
{"formula": "BaWO4", "space_group": "I4_1/a", "property": "point defect", "of": {"defect": "N on O's site"}, "method": {"name": "HSE06 supercell at one k-point, with the atoms held where r²SCAN left them after a search in PBEsol, and corrected for its size", "program": "VASP 6.6.1, with our DFT code for the band gap and the permittivities, and pydefect 0.10.1 for the correction", "known_error": "Only two deep acceptors' levels were checked, which were 0.06 and 0.13 eV deeper than measured."}, "notes": ["Charges from +3 to −1 were calculated, in a supercell of 60 atoms whose images lie 10.9 Å apart. There, at one mean-value k-point, away from Γ, VASP relaxed 14 defect structures with PBEsol, and then, with r²SCAN, the best at each charge that the defect held. A relaxation stops, often at its first step in the second functional, once it is predicted to gain under 4 meV more in the first or 8 meV in the second, and that gain is counted. One that runs out of steps may have up to 50 meV left. The size correction (after Kumagai and Oba) uses a static permittivity of 7.6 to 9.2 by axis.", "Only the nearest neighbours are listed, so longer bonds may be left out.", "In such a compound of W, HSE06's gap may be too wide as well as too narrow, and the levels' depths err with it.", "The remaining notes are on the crystal's structure and ground state.", "In a wide-gap oxide of Ti, V, Nb, Ta, Mo or W, the gap in r²SCAN is typically 0 to 15% below the measured edge of absorption, by our tests."], "caution": "Some of these results are doubtful; see the notes after them.", "structure": {"origin_choice": 2, "cell": {"a": 5.643, "c": 12.684}, "sites": [["Ba", "4a", 0, 0.25, 0.125], ["W", "4b", 0, 0.25, 0.625], ["O", "16f", 0.125, 0.0196, 0.7036]], "relaxed_in": "r²SCAN", "starting_structure": "a calculated one from the Materials Project"}, "values": {"host_band_gap_eV": 6.32, "stable_charges": null, "transition_levels": [{"charges": "+3/+2", "above_valence_band_eV": 0.99, "below_conduction_band_eV": 5.32}, {"charges": "+2/0", "above_valence_band_eV": null, "below_conduction_band_eV": null}, {"charges": "0/-1", "above_valence_band_eV": 2.65, "below_conduction_band_eV": 3.67}]}, "ground_state": {"method": "r²SCAN", "program": "our DFT code", "energy_above_hull_meV_per_atom": 0, "magnetic_order": "none"}, "notes_on_the_results": {"notes": ["VASP then ran HSE06 on five of the defect's structures and on the perfect cell, with the atoms held. Those are the states that were stable in r²SCAN or might become so, and the hybrid hasn't tested any other charge. The valence-band top is the perfect cell's highest level, moved by r²SCAN's step from its k-point to the true top, and the gap of 6.3 eV is HSE06's by our DFT code. These values leave out spin–orbit coupling, which narrows the ground state's gap by 0.05 eV.", "At a charge of +1 it was run only without spin, between two states that have spin. So a lower state there may have been missed, and the level that skips it isn't settled.", "As the Fermi level rises through the gap, the defect's charge seems to go from +3 to +2, then 0, then −1. (+3/+2) lies 0.99 eV above the valence-band top and 5.32 eV below the conduction-band bottom. (+2/0) isn't settled, and came out 2.04 eV above the valence-band top and 4.28 eV below the conduction-band bottom. It takes more than one electron at once, but there the charge +1 lies 0.07 eV higher, so near that a negative U isn't shown. (0/−1) lies 2.65 eV above the valence-band top and 3.67 eV below the conduction-band bottom.", "Counting from the valence-band top, the study from r²SCAN's energies, in the same gap, has (+3/+2) at 0.87 eV; (+2/0) at 1.87 eV; (0/−1) at 2.69 eV.", "At a charge of −1, it has 1 W at 1.77 Å, where O had 1 W at 1.78 Å. At a charge of 0, with one unpaired electron and 67% of the atoms' spin on one N, it has 1 W at 1.85 Å, where O had 1 W at 1.78 Å. At a charge of +2, with one unpaired electron and 84% of the atoms' spin on one N and one O, it has 1 O at 1.36 Å and 1 W at 1.97 Å, where O had 1 W at 1.78 Å, and lies 1.6 Å off the site, and one W atom has moved 0.9 Å away from the defect's site. At a charge of +3, it has 2 O at 1.43 to 1.46 Å, where O had 1 W at 1.78 Å (of which 1 W is now 2.05 Å away), and lies 1.5 Å off the site, and one W atom has moved 0.8 Å away from the defect's site.", "At a charge of −1, HSE06 leaves a force of 0.7 eV/Å, net of any in the perfect cell, on an atom, so that state might gain up to some tenths of an eV by relaxing.", "At a charge of +3 at least one starting structure didn't settle, or rearranged the whole cell, and is left out."]}, "run_times": {"this_property": ["Our DFT code, r²SCAN single point (12 atoms, 4×4×4 k-mesh): 6 s on 4 vCPUs (AMD EPYC).", "Our DFT code, HSE06 single point with band energies (12 atoms, 32 k-points, bands at 3 k-points): 44 s on 16 vCPUs (AMD EPYC).", "Our DFT code, r²SCAN single point with band energies (12 atoms, 5×5×5 k-mesh, bands at 4 k-points): 7 s on 4 vCPUs (AMD EPYC).", "Our DFT code, r²SCAN DFPT Γ-point phonons, permittivity and Born charges with their ground state (12 atoms, 4×4×4 k-mesh, further k-points of its own for the field's response): 21 s on 16 vCPUs (AMD EPYC).", "pydefect, finite-size charge corrections, 19 runs: 2 to 3 s each on 4 vCPUs (AMD EPYC), summing to 52 s.", "Its runs, timed or not, include those on the perfect crystal, and the semilocal search for the defect's structures."]}}